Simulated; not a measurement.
{"material": "amorphous Sc₂O₃ on GaN", "family": "amorphous insulators on GaN and silicon carbide", "design": {"channel": "GaN", "host": "Sc", "guest": null, "share": 0.3, "nitrogen": 0}, "what": "one cell of amorphous Sc₂O₃", "formula": "Sc42O63", "method": "Quenched from the melt with the learned potential PET-MAD, which also gave the vibrations, and relaxed with its cell in r²SCAN (our DFT code). The gap with vibrations is from one snapshot, so its difference from the gap at rest is noisy. A gap is at Γ. It passes over one filled level for every 20 anions, and up to as many empty ones that are spread over fewer than ten atoms. Our DFT code is version 0.2.0, and VASP is version 6.6.1, in our patched build r10. PET-MAD gives forces in two ways, as the gradient of its energy and by a quicker direct prediction, which needn't agree with it. This cell was quenched with the gradient, and the glasses in the method's own check against measurements with the direct forces. The optical permittivity is from r²SCAN in VASP.", "check_against_measurements": {"summary": "Barriers for holes were compared with 18 photoemission values from three groups, mostly of simple oxides on GaN. A change of insulator within one group's values was 0.63 eV off, against 1.03 eV for predicting no change, but among the metal oxides alone it was hardly better than predicting no change. Barriers for electrons failed the same check (1.6 eV off, no better than no change), and oxynitrides, the interface's own dipole and the other properties are unchecked.", "properties": {"barrier for holes": {"bar": "missed, with an error in a change of 0.63 eV, where 0.5 was allowed and predicting no change gives 1.03", "least_change_taken_as_resolved": "0.65 eV"}}, "failed": {"barrier for electrons": "an error in a change of 1.63 eV, against a bar of 0.50 and 1.60 for predicting no change"}}, "known_limit": "Against 12 measured cases on GaN and SiC, ten of this method's conduction edges were within about 0.8 eV, as often high as low. MgO's was about 3 eV too low, and that of an oxide of Al and Ti 1.5 eV too high. So a change in the barrier for electrons between insulators was no better than predicting none.", "caveats": ["By our own rule, a cell is partly crystallised if its cations' strongest Bragg peak is over half a perfect crystal's. Glassy ones have 0.15 to 0.4 of it, and some lie between.", "The hybrid's gaps of these glasses can miss those of real films by about 2 eV either way. Silica's is 9.9 eV against a measured 8.9 (Afanas'ev and Stesmans, 2000), and MgO's barriers on GaN are 2.3 eV for holes and 0.1 for electrons, against a measured 1.2 and 2.8 (Supardan and colleagues, 2019)."], "quench_ps": 13.8, "partly_crystallised": false, "density_g_cm3": 3.582, "optical_permittivity_zz": 4.102, "gap_ev": {"r2scan": 4.319, "hse06": 5.473, "dielectric_dependent_pbe0": 6.17, "dielectric_dependent_pbe0_with_vibrations": 5.74}, "cations": {"Sc": {"anions_around": 5.786, "median_bond_angstrom": 2.11}}, "largest_force_left_ev_angstrom": 0.032, "structure_from_learned_potential": {"lattice_angstrom": [[11.014, 0.0, 0.0], [0.0, 11.014, 0.0], [0.0, 0.0, 11.014]], "sites_fractional": [["O", 0.2506, 0.9345, 0.9678], ["O", 0.7976, 0.1001, 0.4479], ["O", 0.9627, 0.705, 0.2783], ["O", 0.5647, 0.3069, 0.898], ["O", 0.1135, 0.4895, 0.7551], ["O", 0.2198, 0.2513, 0.851], ["Sc", 0.6305, 0.789, 0.5328], ["Sc", 0.4057, 0.2552, 0.8278], ["Sc", 0.6198, 0.1337, 0.5117], ["O", 0.2341, 0.1999, 0.5748], ["Sc", 0.581, 0.6818, 0.2671], ["O", 0.563, 0.3037, 0.4591], ["O", 0.4673, 0.0951, 0.7681], ["Sc", 0.2503, 0.5424, 0.9486], ["Sc", 0.306, 0.8093, 0.1244], ["O", 0.6148, 0.9914, 0.9521], ["Sc", 0.3854, 0.9904, 0.6385], ["Sc", 0.471, 0.6999, 0.8461], ["O", 0.7718, 0.8679, 0.427], ["O", 0.9, 0.9772, 0.1809], ["Sc", 0.1388, 0.0487, 0.5314], ["Sc", 0.1006, 0.5757, 0.1792], ["Sc", 0.5803, 0.4592, 0.0299], ["O", 0.1779, 0.6841, 0.0371], ["O", 0.0476, 0.4309, 0.3052], ["O", 0.7456, 0.45, 0.6346], ["Sc", 0.7399, 0.9888, 0.2834], ["O", 0.9647, 0.2567, 0.1571], ["O", 0.8282, 0.9706, 0.7486], ["O", 0.6622, 0.7428, 0.8496], ["Sc", 0.1238, 0.5081, 0.4557], ["O", 0.9471, 0.5262, 0.0861], ["O", 0.1989, 0.6187, 0.3267], ["O", 0.7076, 0.6363, 0.4222], ["Sc", 0.8192, 0.5941, 0.9852], ["O", 0.4093, 0.8622, 0.7735], ["Sc", 0.6664, 0.4596, 0.4559], ["O", 0.6534, 0.8495, 0.2034], ["O", 0.5838, 0.0845, 0.3302], ["Sc", 0.3562, 0.5609, 0.6261], ["O", 0.2138, 0.9875, 0.7002], ["O", 0.4374, 0.1002, 0.5025], ["O", 0.7919, 0.3555, 0.3697], ["Sc", 0.9332, 0.4588, 0.678], ["Sc", 0.7232, 0.3236, 0.7961], ["Sc", 0.6556, 0.8139, 0.0293], ["Sc", 0.6124, 0.1716, 0.017], ["O", 0.3126, 0.4625, 0.4689], ["O", 0.3842, 0.9769, 0.1945], ["O", 0.6586, 0.6285, 0.0883], ["Sc", 0.3541, 0.5121, 0.2761], ["O", 0.5418, 0.4955, 0.3069], ["Sc", 0.7054, 0.6073, 0.7279], ["Sc", 0.1657, 0.7931, 0.4021], ["O", 0.7715, 0.1695, 0.912], ["O", 0.2759, 0.9285, 0.4628], ["O", 0.2814, 0.6612, 0.7921], ["O", 0.9782, 0.1082, 0.612], ["O", 0.8884, 0.6089, 0.7994], ["O", 0.5272, 0.6355, 0.6562], ["O", 0.6034, 0.9574, 0.6071], ["O", 0.2403, 0.4652, 0.1261], ["Sc", 0.4337, 0.9703, 0.9271], ["Sc", 0.3712, 0.279, 0.483], ["O", 0.7237, 0.1402, 0.1594], ["O", 0.8584, 0.7804, 0.9994], ["O", 0.3583, 0.3829, 0.692], ["O", 0.7914, 0.7544, 0.6327], ["Sc", 0.9178, 0.1315, 0.7888], ["O", 0.9831, 0.5985, 0.5459], ["Sc", 0.44, 0.9619, 0.3635], ["Sc", 0.1743, 0.3235, 0.693], ["O", 0.0087, 0.0795, 0.9341], ["Sc", 0.8682, 0.7998, 0.8106], ["O", 0.1939, 0.1604, 0.1261], ["O", 0.43, 0.539, 0.9426], ["O", 0.5099, 0.2801, 0.1405], ["Sc", 0.9286, 0.2313, 0.4692], ["Sc", 0.88, 0.4038, 0.2058], ["O", 0.7209, 0.3817, 0.1231], ["O", 0.9093, 0.3132, 0.7775], ["Sc", 0.1265, 0.2638, 0.2556], ["O", 0.0184, 0.8725, 0.4932], ["Sc", 0.185, 0.1104, 0.9602], ["O", 0.0465, 0.8058, 0.7813], ["O", 0.5071, 0.7998, 0.4061], ["O", 0.4045, 0.6766, 0.2119], ["O", 0.3983, 0.1414, 0.9866], ["O", 0.6978, 0.4926, 0.8821], ["Sc", 0.3686, 0.1599, 0.1711], ["Sc", 0.8873, 0.1241, 0.072], ["Sc", 0.6362, 0.2735, 0.2663], ["Sc", 0.9883, 0.8291, 0.1489], ["O", 0.6964, 0.1844, 0.6772], ["Sc", 0.6543, 0.0338, 0.7687], ["Sc", 0.8781, 0.7157, 0.4401], ["O", 0.3098, 0.2701, 0.312], ["O", 0.4637, 0.8017, 0.0004], ["O", 0.156, 0.8486, 0.2254], ["Sc", 0.2194, 0.8479, 0.8142], ["Sc", 0.8656, 0.96, 0.5583], ["O", 0.0366, 0.3627, 0.5571], ["Sc", 0.0922, 0.6578, 0.6912], ["O", 0.064, 0.1553, 0.3867], ["O", 0.2145, 0.6651, 0.5584]]}, "structure_after_r2scan": {"lattice_angstrom": [[11.01, 0.108, -0.266], [0.108, 10.985, 0.248], [-0.266, 0.248, 11.115]], "sites_fractional": [["O", 0.2566, 0.9525, 0.9596], ["O", 0.7878, 0.1072, 0.4402], ["O", 0.9728, 0.7228, 0.3198], ["O", 0.5656, 0.3143, 0.8924], ["O", 0.1168, 0.5104, 0.7512], ["O", 0.2168, 0.2545, 0.8577], ["Sc", 0.6195, 0.7921, 0.5329], ["Sc", 0.4012, 0.2596, 0.8286], ["Sc", 0.6188, 0.135, 0.5058], ["O", 0.3193, 0.2128, 0.652], ["Sc", 0.574, 0.6794, 0.2687], ["O", 0.5494, 0.3106, 0.4983], ["O", 0.4883, 0.1021, 0.7885], ["Sc", 0.2714, 0.5397, 0.8954], ["Sc", 0.3176, 0.8093, 0.103], ["O", 0.6257, 0.989, 0.9638], ["Sc", 0.3763, 0.032, 0.6579], ["Sc", 0.4805, 0.7204, 0.8334], ["O", 0.756, 0.8758, 0.4307], ["O", 0.8899, 0.98, 0.1866], ["Sc", 0.1088, 0.9891, 0.5217], ["Sc", 0.1361, 0.5989, 0.1189], ["Sc", 0.5777, 0.4635, 0.0142], ["O", 0.2193, 0.6977, 0.9759], ["O", 0.0279, 0.3735, 0.347], ["O", 0.7458, 0.4563, 0.6412], ["Sc", 0.7265, 0.9981, 0.2809], ["O", 0.9754, 0.2562, 0.1526], ["O", 0.8343, 0.9656, 0.7638], ["O", 0.6646, 0.7489, 0.8505], ["Sc", 0.1107, 0.4881, 0.4565], ["O", 0.9613, 0.5439, 0.1108], ["O", 0.194, 0.5611, 0.2964], ["O", 0.6958, 0.6398, 0.4288], ["Sc", 0.814, 0.5802, 0.9981], ["O", 0.4098, 0.8851, 0.781], ["Sc", 0.6659, 0.4579, 0.463], ["O", 0.6618, 0.8438, 0.2075], ["O", 0.562, 0.1229, 0.311], ["Sc", 0.3548, 0.5713, 0.6245], ["O", 0.2095, 0.9679, 0.6728], ["O", 0.4169, 0.0827, 0.488], ["O", 0.7831, 0.3598, 0.3697], ["Sc", 0.9402, 0.4648, 0.6987], ["Sc", 0.7204, 0.3241, 0.7879], ["Sc", 0.66, 0.8102, 0.0332], ["Sc", 0.6145, 0.1716, 0.0062], ["O", 0.2737, 0.424, 0.5295], ["O", 0.3836, 0.9673, 0.1896], ["O", 0.6581, 0.6276, 0.0924], ["Sc", 0.3621, 0.4798, 0.2326], ["O", 0.5433, 0.4871, 0.3121], ["Sc", 0.7046, 0.6095, 0.7331], ["Sc", 0.1585, 0.7435, 0.3566], ["O", 0.7676, 0.1649, 0.9077], ["O", 0.2273, 0.9013, 0.4087], ["O", 0.2878, 0.6806, 0.7487], ["O", 0.9696, 0.0959, 0.6106], ["O", 0.8835, 0.6042, 0.8173], ["O", 0.5278, 0.6507, 0.6528], ["O", 0.6194, 0.9659, 0.6067], ["O", 0.254, 0.4706, 0.0757], ["Sc", 0.4407, 0.9793, 0.935], ["Sc", 0.3735, 0.2731, 0.4848], ["O", 0.7232, 0.1557, 0.1552], ["O", 0.8563, 0.7712, 0.0093], ["O", 0.3504, 0.4341, 0.7556], ["O", 0.7864, 0.7552, 0.6386], ["Sc", 0.9193, 0.1328, 0.785], ["O", 0.975, 0.5866, 0.5498], ["Sc", 0.3965, 0.9462, 0.3648], ["Sc", 0.1913, 0.3434, 0.6928], ["O", 0.0088, 0.086, 0.9425], ["Sc", 0.8761, 0.7907, 0.8206], ["O", 0.2156, 0.1544, 0.1444], ["O", 0.4476, 0.5661, 0.9292], ["O", 0.5011, 0.3248, 0.1333], ["Sc", 0.9398, 0.2316, 0.4716], ["Sc", 0.8957, 0.4036, 0.214], ["O", 0.7383, 0.3997, 0.117], ["O", 0.9051, 0.3147, 0.7922], ["Sc", 0.1296, 0.242, 0.2667], ["O", 0.9925, 0.851, 0.5326], ["Sc", 0.1833, 0.1216, 0.9767], ["O", 0.0498, 0.7969, 0.783], ["O", 0.4943, 0.7976, 0.4012], ["O", 0.3943, 0.6662, 0.205], ["O", 0.4176, 0.1492, 0.0008], ["O", 0.6993, 0.4919, 0.8813], ["Sc", 0.3949, 0.1676, 0.1815], ["Sc", 0.8867, 0.1285, 0.0702], ["Sc", 0.6436, 0.297, 0.2502], ["Sc", 0.9529, 0.8171, 0.1624], ["O", 0.7113, 0.1787, 0.6739], ["Sc", 0.663, 0.0314, 0.7777], ["Sc", 0.8662, 0.7207, 0.4614], ["O", 0.3144, 0.2967, 0.3072], ["O", 0.471, 0.806, 0.0007], ["O", 0.1383, 0.7866, 0.1723], ["Sc", 0.2197, 0.8426, 0.8233], ["Sc", 0.8385, 0.9617, 0.5733], ["O", 0.0354, 0.3495, 0.5832], ["Sc", 0.0947, 0.6818, 0.6568], ["O", 0.0796, 0.1381, 0.4046], ["O", 0.2057, 0.6525, 0.5199]]}, "run_times": ["r²SCAN and HSE06 on the channel's crystal in our DFT code (4 atoms): 11 s on 16 vCPUs (Intel Xeon).", "melt and quench of the insulator on the channel with PET-MAD, 10 runs (287 atoms): 556 to 1,922 s each on 16 vCPUs (AMD EPYC, Intel Xeon).", "r²SCAN relaxation of the stack in our DFT code, 10 runs (377 atoms): 369 to 1,506 s each on 16 vCPUs (AMD EPYC, Intel Xeon).", "melt, quench and vibrations of the glass with PET-MAD, on its energy's gradient, 6 runs (105 atoms): 5,042 to 5,521 s each on 4 vCPUs (AMD EPYC).", "r²SCAN relaxation of the glass in our DFT code, 6 runs (105 atoms): 100 to 505 s each on 16 vCPUs (AMD EPYC, Intel Xeon).", "levels of the glass in our DFT code, once with HSE06 and twice with dielectric-dependent PBE0, 6 runs (105 atoms): 187 to 273 s each on 16 vCPUs (AMD EPYC)."]}